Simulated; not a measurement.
{"formula": "Na2NiCrF7", "space_group": "Imma", "property": "surface energy and band edges", "of": {"face": "(1 1 0)", "terminations": ["half a plane of F, with F at 0.38 Å and 2 F at 0.96 Å beneath it as cut", "half a plane of F, with F at 0.38 Å and 2 F at 0.96 Å beneath it as cut"]}, "method": {"name": "r²SCAN+U (U = 2.4 eV on Ni and 1 eV on Cr) on a slab, with HSE06 for the band edges that are marked so", "program": "dft", "known_error": "Magnets with a gap are untested, and on ten faces of other crystals ionisation energies were on average 0.8 eV too low in r²SCAN and 0.4 eV off in HSE06, and up to 1.7 and 1.1 too low. No slab in those tests had a U."}, "notes": ["The slab was started in the crystal's magnetic order, and no other was tried at the face.", "The band edges are the crystal's own, and leave out the face's states in the gap, which either side may hold.", "The moments are sizes, for each element's outermost atoms, however deep those lie. Each is within a sphere whose radius is about 0.4 of its atom's shortest bond, so a change in that bond at the face changes the value by that alone.", "The cut leaves half of one plane on each side, and a face that ends in a whole plane can have very different values.", "The cut breaks 10.8 Na–F (2.43 to 2.76 Å), 4.3 Cr–F (1.91 Å) and 2.2 Ni–F (1.96 Å) bonds per nm², for the two new faces together.", "The slab's two sides end in the same planes, but their atoms may lie differently, so its energy and stress are their means, and any pair of numbers has one for each.", "With a U, the d or f electrons at a face may have several states, and no other was sought.", "The slab is bare and stoichiometric. A learned potential (PET-OMat) chose its cut and starting positions, from which r²SCAN+U relaxed it, with its middle held. A reconstruction may have been missed.", "The remaining notes are on the crystal's structure and ground state.", "In our tests on five chlorides and bromides, the gap in r²SCAN with a U was up to 1.5 eV too narrow. We have tested no fluoride, whose gap may be several eV too narrow.", "r²SCAN+U can choose the wrong magnetic order, or give one to a crystal that really has none."], "caution": "Some of these results are doubtful; see the notes after them.", "structure": {"cell": {"a": 7.161, "b": 10.209, "c": 7.404}, "sites": [["Na", "4a", 0, 0, 0], ["Na", "4c", 0.25, 0.25, 0.25], ["Ni", "4d", 0.25, 0.25, 0.75], ["Cr", "4b", 0, 0, 0.5], ["F", "4e", 0, 0.25, 0.8576], ["F", "8h", 0, 0.0899, 0.2708], ["F", "16j", 0.1989, 0.1156, 0.5615]], "relaxed_in": "r²SCAN+U (U = 2.4 eV on Ni and 1 eV on Cr)", "starting_structure": "a measured one from the Crystallography Open Database", "slab": {"atoms": 132, "thickness_A": 17.6, "surface_cell": {"a": 7.25, "b": 12.74, "gamma": 91.4}}}, "values": {"mean_surface_energy_J_per_m2": 0.71, "ionisation_energy_eV": [7.41, 7.63], "electron_affinity_eV": [3.4, 3.62], "ionisation_energy_hse06_eV": [8.24, 8.46], "electron_affinity_hse06_eV": [2.83, 3.06], "filled_surface_states_above_valence_top_eV": 0.87, "empty_surface_states_below_conduction_bottom_eV": 1.35, "mean_tensile_surface_stress_averaged_over_directions_N_per_m": 0.9, "outer_atoms_move_out_from_slab_middle_A": [{"F": -0.07}, {"F": -0.37}], "moment_within_spheres_of_topmost_atoms_μB": [{"Ni": 1.7, "Cr": 2.33}, {"Ni": 1.71, "Cr": 2.38}], "their_moment_within_spheres_in_the_crystal_μB": [{"Ni": 1.74, "Cr": 2.4}, {"Ni": 1.74, "Cr": 2.4}]}, "ground_state": {"method": "r²SCAN+U", "program": "dft", "energy_above_hull_meV_per_atom": 2, "magnetic_order": "ferrimagnetic", "kind_of_order_is_decided_in_this_method": false}, "notes_on_the_results": {"notes": ["Relaxing forms new Cr–F bonds of 1.86 Å in place of severed ones.", "It moves F atoms by up to 2.2 Å, so the values are of a face that has rearranged, and may no longer end as it was cut.", "The remaining notes are on the crystal's structure and ground state.", "The magnetic order is undecided, since the lowest states are too close to rank with confidence."]}, "run_times": {"this_property": ["The learned potential PET-OMat, first guess at the structure, which DFT may not use (22 atoms): 8 s on 4 vCPUs (AMD EPYC).", "The learned potential PET-OMat, screening and relaxations of candidate slabs, 4 runs: from 1.7 min (at most 96 atoms, 1 face) to 8.2 min (at most 96 atoms, 11 faces) on 16 vCPUs, summing to 14 min.", "r²SCAN+U single point, 19 runs (spin-polarised): from 23 s (44 atoms, 4 k-points, cell with vacuum) to 21 min (66 atoms, 64 k-points, cell with vacuum) on 16 vCPUs, summing to 59 min.", "r²SCAN+U single point, 3 runs (22 atoms, 45 k-points, spin-polarised): 42 to 75 s each on 4 vCPUs (Intel Xeon), summing to 3.0 min.", "r²SCAN+U relaxation in a fixed cell, 8 runs (spin-polarised, cell with vacuum): from 73 s (88 atoms, 9 k-points, 5 steps) to 12 min (132 atoms, 6 k-points, 7 steps) on 16 vCPUs, summing to 29 min.", "r²SCAN+U single point with band energies, 4 runs (spin-polarised, cell with vacuum): from 2.1 min (66 atoms, 9 k-points, bands at 13 k-points) to 12 min (132 atoms, 6 k-points, bands at 17 k-points) on 16 vCPUs (Intel Xeon), summing to 21 min.", "r²SCAN+U single point with band energies (22 atoms, 3×3×3 k-mesh, bands at 1 k-point, spin-polarised): 29 s on 4 vCPUs (Intel Xeon).", "HSE06 single point with band energies (22 atoms, 3×3×3 k-mesh, bands at 3 k-points, spin-polarised): 50 s on 16 vCPUs (Intel Xeon).", "HSE06 single point, 4 runs (spin-polarised, cell with vacuum): from 3.6 min (44 atoms, 4 k-points) to 7.0 min (66 atoms, 4 k-points) on 16 vCPUs (Intel Xeon), summing to 21 min.", "Together these used 39 vCPU-hours.", "These runs were for 5 cuts of its faces together."]}}